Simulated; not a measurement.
{"formula": "InAl7N8", "space_group": "Cm", "property": "a dopant's or impurity's charge states, levels and formation energy", "of": {"defect": "Au on Al's site", "site": ["Al", "4b", 0.3373, 0.2498, 0.1753]}, "series": ["Guests on Al's site in InAl7N8 (Cm)", "Au on Al's site in different crystals"], "results": {"r²SCAN": {"method": {"name": "r²SCAN supercell at one k-point, searched from several starting structures in PBEsol, corrected for its size, and set against HSE06's band edges, with the energies of the states that are stable or nearly so from a larger supercell of 128 atoms", "program": "VASP 6.6.1 for the supercells and the alignment of the band edges, and our DFT code for the host's permittivities, gap in HSE06 and competing phases, with our own scripts for the search, the relaxations and the size correction", "known_error": "As it's run here, against 33 measured levels of 4d and 5d metals on a site (21 in Si or Ge), this method was 0.18 eV off on average, or 14% of the gap (35% at worst), and mostly too high, where guessing mid-gap is 26% off. Any that it didn't find in the gap (5) count as at its edge. That passed our mark. The tests of the method as it's run here weren't blind: the calculation, and our rules for which values count, were refined after results on those cases had been seen, though nothing was fitted to them. Formation energies were checked only for 8 interstitial 3d metals in Si, and were 0.43 eV (16%) from measured ones on average, and mostly too low.", "formation_energies": "They are VASP's, all lowered by 0.03 eV, which is our DFT code's difference from it on single points at a charge of −1, each with its own elements. That is because VASP's PAW files here are lighter."}, "values": {"host_band_gap_in_HSE06_eV": 4.53, "stable_charges": [2, 1, 0, -1, -2], "transition_levels": [{"charges": "+2/+1", "above_valence_band_eV": 0.27, "below_conduction_band_eV": 4.26}, {"charges": "+1/0", "above_valence_band_eV": 1.11, "below_conduction_band_eV": 3.42}, {"charges": "0/-1", "above_valence_band_eV": 1.89, "below_conduction_band_eV": 2.64}, {"charges": "-1/-2", "above_valence_band_eV": 2.88, "below_conduction_band_eV": 1.65}], "formation_energy_with_fermi_level_at_valence_band_top_eV": {"+2": 4.68, "+1": 4.95, "0": 6.06, "-1": 7.95, "-2": 10.83}, "formation_energy_with_fermi_level_in_mid_gap_eV": 5.68, "growth_for_these_energies": {"chemical_potentials_from_elements_at_0_K_eV": {"Au": -0.94, "Al": -3.06}, "in_equilibrium_with": ["the phases into which the crystal would decompose, in its place", "elemental In", "solid InN from the Materials Project", "solid AuIn₂ from the Materials Project", "solid AlN from the Materials Project"]}, "unpaired_electrons": {"+2": 2, "+1": null, "0": null, "-1": 1, "-2": 0}, "capture_of_a_carrier": {"charge_before": 0, "captures": "electron", "zero_phonon_line_eV": 2.64, "relaxation_energy_eV": 0.51, "mean_phonon_energy_meV": 73, "huang_rhys_factor": 6.9, "classical_barrier_to_nonradiative_capture_eV": 2.26, "emission_peak_if_radiative_eV": 2.14, "emission_width_at_300_K_eV": 0.48}}, "bader_charges": {"method": "Bader's partition of r²SCAN's density in our DFT code, on VASP's structures and spins, in units of e. They are usually much smaller than formal charges.", "by_the_cell's_charge": {"+2": {"guest": 0.79, "atom_that_it_replaces": 2.5, "nearest_neighbours": [{"element": "N", "count": 4, "mean_charge": -1.71, "in_the_perfect_crystal": -2.38}]}, "+1": {"guest": 0.66, "atom_that_it_replaces": 2.5, "nearest_neighbours": [{"element": "N", "count": 4, "mean_charge": -1.81, "in_the_perfect_crystal": -2.38}]}, "0": {"guest": 0.51, "atom_that_it_replaces": 2.5, "nearest_neighbours": [{"element": "N", "count": 4, "mean_charge": -1.93, "in_the_perfect_crystal": -2.38}]}, "−1": {"guest": 0.3, "atom_that_it_replaces": 2.5, "nearest_neighbours": [{"element": "N", "count": 4, "mean_charge": -2.04, "in_the_perfect_crystal": -2.38}]}, "−2": {"guest": 0.02, "atom_that_it_replaces": 2.5, "nearest_neighbours": [{"element": "N", "count": 4, "mean_charge": -2.15, "in_the_perfect_crystal": -2.38}]}}}, "second_code": {"method": "Our DFT code repeated the stable states in r²SCAN as single points on VASP's structures and spins, with its own PAW files and its own energies of the elements. It then searched each for a lower electronic state, with the spin free and the atoms held. The structures, the band edges, any change in a larger supercell and any hydrogen-like estimate are taken from the first calculation, so those aren't checked.", "levels_above_valence_band": {"(+2/+1)": {"VASP_eV": 0.27, "dft_eV": 0.28, "difference_as_percent_of_the_gap": 0.3}, "(+1/0)": {"VASP_eV": 1.11, "dft_eV": 1.12, "difference_as_percent_of_the_gap": 0.3}, "(0/−1)": {"VASP_eV": 1.89, "dft_eV": 1.89, "difference_as_percent_of_the_gap": 0.0}, "(−1/−2)": {"VASP_eV": 2.88, "dft_eV": 2.88, "difference_as_percent_of_the_gap": -0.2}}, "formation_energy_from_the_elements_in_mid_gap": {"VASP_eV": 7.83, "dft_eV": 7.8, "difference_as_percent": -0.4}, "search_by_charge": {"+2": "It found no state more than 0.05 eV lower.", "+1": "It found no state more than 0.05 eV lower.", "0": "It found no state more than 0.05 eV lower.", "−1": "It found no state more than 0.05 eV lower.", "−2": "It found no state more than 0.05 eV lower."}}, "g0w0": {"method": "Our DFT code ran G₀W₀ from r²SCAN, without spin–orbit coupling, on the host's own cell, with a k-mesh of 3×3×3, and on the defect's closed shells, with the supercell's 64 sites and one k-point. A closed shell's quasiparticle gives the level with the atoms held, and our own code corrects that for the cell's size, taking its charge as a point. VASP's energy of the relaxation that follows is added where an electron leaves, and subtracted where one arrives. A level that takes several electrons at once is the mean of its steps. These levels weren't converged in the cell's size or checked against measurements, and a d or f level can depend strongly on the functional from which G₀W₀ starts.", "host's_gap_eV": 5.17, "levels": {"(0/−1)": {"r²SCAN's_level_as_percent_of_HSE06's_gap": 42, "G₀W₀'s_level_above_its_valence_band_eV": 1.97, "as_percent_of_its_gap": 38, "steps": [{"from_charge": 0, "to_charge": -1, "G₀W₀'s_level_with_the_atoms_held_eV": 2.45, "r²SCAN's_relaxation_energy_eV": 0.51, "change_in_a_larger_supercell_eV": 0.03}]}, "(−1/−2)": {"r²SCAN's_level_as_percent_of_HSE06's_gap": 64, "G₀W₀'s_level_above_its_valence_band_eV": 2.97, "as_percent_of_its_gap": 58, "steps": [{"from_charge": -2, "to_charge": -1, "G₀W₀'s_level_with_the_atoms_held_eV": 2.35, "r²SCAN's_relaxation_energy_eV": 0.55, "change_in_a_larger_supercell_eV": 0.07}]}}}}, "HSE06": {"method": {"name": "HSE06 supercell at one k-point, with the atoms relaxed from where r²SCAN left them after a search in PBEsol, and corrected for its size, with r²SCAN's changes of energy in a larger supercell of 128 atoms", "program": "Our DFT code, after the semilocal runs in VASP 6.6.1, with our own scripts for the search, the relaxations and the size correction", "known_error": "As it's run here, against 33 measured levels of 4d and 5d metals on a site (21 in Si or Ge), this method was 0.12 eV off on average, or 10% of the gap (32% at worst), and mostly too high, where guessing mid-gap is 26% off. Any that it didn't find in the gap (6) count as at its edge. That passed our mark. The tests of the method as it's run here weren't blind: the calculation, and our rules for which values count, were refined after results on those cases had been seen, though nothing was fitted to them."}, "values": {"host_band_gap_eV": 4.54, "stable_charges": [1, 0, -1, -2], "transition_levels": [{"charges": "+1/0", "above_valence_band_eV": 0.91, "below_conduction_band_eV": 3.63}, {"charges": "0/-1", "above_valence_band_eV": 1.71, "below_conduction_band_eV": 2.83}, {"charges": "-1/-2", "above_valence_band_eV": 2.68, "below_conduction_band_eV": 1.86}], "capture_of_a_carrier": {"charge_before": -2, "captures": "hole", "zero_phonon_line_eV": 2.68, "relaxation_energy_eV": 0.57, "mean_phonon_energy_meV": 60, "huang_rhys_factor": 9.4, "classical_barrier_to_nonradiative_capture_eV": 1.96, "emission_peak_if_radiative_eV": 2.11, "emission_width_at_300_K_eV": 0.48}}}, "DD-RSH-CAM": {"method": {"name": "DD-RSH-CAM supercell at one k-point, with the atoms relaxed from where r²SCAN left them after a search in PBEsol, and also from where the other hybrid did, and corrected for its size, with r²SCAN's changes of energy in a larger supercell of 128 atoms", "program": "Our DFT code, after the semilocal runs in VASP 6.6.1, with our own scripts for the search, the relaxations and the size correction", "known_error": "As it's run here, against 31 measured levels of 4d and 5d metals on a site (21 in Si or Ge), this method was 0.17 eV off on average, or 13% of the gap (32% at worst), and mostly too high, where guessing mid-gap is 25% off. Any that it didn't find in the gap (6) count as at its edge. That passed our mark. It gave no value for 2 more. The tests of the method as it's run here weren't blind: the calculation, and our rules for which values count, were refined after results on those cases had been seen, though nothing was fitted to them."}, "values": {"host_band_gap_eV": 5.22, "stable_charges": [2, 1, 0, -1, -2], "transition_levels": [{"charges": "+2/+1", "above_valence_band_eV": 0.24, "below_conduction_band_eV": 4.98}, {"charges": "+1/0", "above_valence_band_eV": 1.44, "below_conduction_band_eV": 3.78}, {"charges": "0/-1", "above_valence_band_eV": 2.16, "below_conduction_band_eV": 3.06}, {"charges": "-1/-2", "above_valence_band_eV": 3.14, "below_conduction_band_eV": 2.08}], "capture_of_a_carrier": {"charge_before": 0, "captures": "electron", "zero_phonon_line_eV": 3.06, "relaxation_energy_eV": 0.51, "mean_phonon_energy_meV": 71, "huang_rhys_factor": 7.1, "classical_barrier_to_nonradiative_capture_eV": 3.21, "emission_peak_if_radiative_eV": 2.55, "emission_width_at_300_K_eV": 0.48}}}}, "agreement": "The functionals r²SCAN, HSE06 and DD-RSH-CAM agree that this defect can turn positive (a donor level) or negative (an acceptor level), but not on its charges: in r²SCAN and DD-RSH-CAM it is stable at a charge of +2, +1, 0, −1 and −2; in HSE06 at +1, 0, −1 and −2. A level counts here however deep it is, and needn't dope the crystal. Of the levels that can be compared, (+1/0) differs most: r²SCAN, HSE06 and DD-RSH-CAM put it 25%, 20% and 28% of the way up their gaps, and differ by 8% of the gap. These results aren't independent: the hybrids start from r²SCAN's structures and spins, or from each other's, and try no other charge, and r²SCAN takes HSE06's band edges. At a charge of +1 their spins differ, with a net moment of 3 μB in r²SCAN, 1 μB in HSE06 and 3 μB in DD-RSH-CAM.", "formation_energy_from_the_elements_in_mid_gap": {"about": "The guest comes from its element at 0 K, and any atom that it replaces returns to its own, so no compound limits their chemical potentials. The Fermi level is in the middle of HSE06's gap, and each method has its own lowest charge there. The elements have r²SCAN's structures and magnetic orders in each method, but for weak moments and moves worth under 0.05 eV, and any change that r²SCAN found in a larger supercell is added in each. Unless it's noted otherwise, the r²SCAN and rev-vdW-DF2 values are VASP's, shifted by our DFT code's difference from it on single points in r²SCAN. The HSE06 value comes from the same code and supercells as its levels, with no dispersion forces. The rev-vdW-DF2 value comes from single points in VASP on r²SCAN's structures and spins, at each charge within 0.5 eV of the lowest in r²SCAN. HSE06's and rev-vdW-DF2's formation energies haven't been checked against measurements.", "r²SCAN": {"program": "VASP, shifted towards our DFT code", "charge": -1, "energy_eV": 7.8}, "HSE06": {"program": "our DFT code", "charge": -1, "energy_eV": 7.78, "by_charge_with_fermi_level_at_valence_band_top_eV": {"+1": 7.43, "0": 8.34, "−1": 10.05, "−2": 12.73}}, "rev-vdW-DF2": {"program": "VASP, shifted towards our DFT code", "charge": -1, "energy_eV": 7.5}, "agreement": {"on_the_sign": "they agree", "spread_eV": 0.3, "spread_as_percent_of_the_mean_size": 4}}, "explaining_quantities": {"about": "These are for the first supercell, and the charges that came out stable, except those whose energy is only an estimate. Each functional relaxes from the last one's structure, and stops once it's predicted to gain under 8 meV more (16 in r²SCAN, after its first step), so distances may be a few hundredths of an Å off its own minimum, or still the last one's. One k-point can split bonds that should be equal, by as much as 6% for a soft centre in a narrow gap, and so a splitting of that size doesn't show a real distortion. A guest's move off its site may be false too. Orbitals are Kohn–Sham ones at the supercell's one k-point, which misses the band edges, and count from that functional's own valence-band top with no correction for the cell's charge, so they aren't transition levels. The nearest atoms needn't all be bonded.", "host_band_edges_on_r²SCAN's_structure_with_the_mean_potentials_aligned": {"r²SCAN": {"valence_band_top_eV": 0.0, "conduction_band_bottom_eV": 3.81}, "HSE06": {"valence_band_top_eV": -0.63, "conduction_band_bottom_eV": 3.9}}, "host_static_permittivity_in_r²SCAN_principal_values": [8.3, 8.3, 9.5], "r²SCAN": {"moments_and_shares": "within VASP's atomic spheres", "nearest_atoms_of_the_replaced_atom_Å": {"N": [1.88, 1.89, 1.92, 1.93]}, "by_charge": {"+2": {"nearest_atoms_Å": {"N": [2.04, 2.08, 2.13, 2.16]}, "guest_off_its_site_Å": 0.06, "largest_move_of_a_host_atom_Å": 0.25, "the_cell's_moment_μB": 2, "moment_on_the_guest_μB": 0.46, "highest_filled_orbital": {"eV": -0.21, "percent_on_the_guest": 9}, "lowest_empty_orbital": {"eV": 0.3, "percent_on_the_guest": 32}}, "+1": {"is_settled": false, "nearest_atoms_Å": {"N": [2.13, 2.13, 2.16, 2.17]}, "guest_off_its_site_Å": 0.08, "largest_move_of_a_host_atom_Å": 0.27, "the_cell's_moment_μB": 3, "moment_on_the_guest_μB": 0.73, "highest_filled_orbital": {"eV": 0.17, "percent_on_the_guest": 29}, "lowest_empty_orbital": {"eV": 0.8, "percent_on_the_guest": 37}}, "0": {"is_settled": false, "nearest_atoms_Å": {"N": [2.09, 2.16, 2.2, 2.23]}, "guest_off_its_site_Å": 0.08, "largest_move_of_a_host_atom_Å": 0.32, "the_cell's_moment_μB": 0, "highest_filled_orbital": {"eV": 0.58, "percent_on_the_guest": 40}, "lowest_empty_orbital": {"eV": 1.13, "percent_on_the_guest": 40}}, "-1": {"nearest_atoms_Å": {"N": [2.17, 2.2, 2.25, 2.32]}, "guest_off_its_site_Å": 0.17, "largest_move_of_a_host_atom_Å": 0.4, "the_cell's_moment_μB": 1, "moment_on_the_guest_μB": 0.3, "highest_filled_orbital": {"eV": 1.03, "percent_on_the_guest": 40}, "lowest_empty_orbital": {"eV": 1.69, "percent_on_the_guest": 44}}, "-2": {"nearest_atoms_Å": {"N": [2.23, 2.29, 2.33, 2.41]}, "guest_off_its_site_Å": 0.3, "largest_move_of_a_host_atom_Å": 0.51, "the_cell's_moment_μB": 0, "highest_filled_orbital": {"eV": 1.44, "percent_on_the_guest": 42}, "lowest_empty_orbital": {"eV": 4.57, "percent_on_the_guest": 12}}}}, "HSE06": {"moments_and_shares": "Hirshfeld's and Voronoi's, in our DFT code", "nearest_atoms_of_the_replaced_atom_Å": {"N": [1.88, 1.89, 1.92, 1.93]}, "by_charge": {"+1": {"nearest_atoms_Å": {"N": [2.03, 2.05, 2.05, 2.45]}, "guest_off_its_site_Å": 0.32, "largest_move_of_a_host_atom_Å": 0.31, "the_cell's_moment_μB": 1, "moment_on_the_guest_μB": 0.15, "highest_filled_orbital": {"eV": -0.02, "percent_on_the_guest": 18}, "lowest_empty_orbital": {"eV": 1.64, "percent_on_the_guest": 24}}, "0": {"nearest_atoms_Å": {"N": [2.08, 2.13, 2.22, 2.25]}, "guest_off_its_site_Å": 0.21, "largest_move_of_a_host_atom_Å": 0.34, "the_cell's_moment_μB": 0, "highest_filled_orbital": {"eV": 0.47, "percent_on_the_guest": 26}, "lowest_empty_orbital": {"eV": 1.98, "percent_on_the_guest": 30}}, "-1": {"nearest_atoms_Å": {"N": [2.14, 2.2, 2.2, 2.31]}, "guest_off_its_site_Å": 0.14, "largest_move_of_a_host_atom_Å": 0.37, "the_cell's_moment_μB": 1, "moment_on_the_guest_μB": 0.37, "highest_filled_orbital": {"eV": 1.03, "percent_on_the_guest": 28}, "lowest_empty_orbital": {"eV": 2.56, "percent_on_the_guest": 36}}, "-2": {"nearest_atoms_Å": {"N": [2.21, 2.27, 2.3, 2.37]}, "guest_off_its_site_Å": 0.26, "largest_move_of_a_host_atom_Å": 0.48, "the_cell's_moment_μB": 0, "highest_filled_orbital": {"eV": 1.49, "percent_on_the_guest": 31}, "lowest_empty_orbital": {"eV": 5.39, "percent_on_the_guest": 6}}}}, "DD-RSH-CAM": {"moments_and_shares": "Hirshfeld's and Voronoi's, in our DFT code", "nearest_atoms_of_the_replaced_atom_Å": {"N": [1.88, 1.89, 1.92, 1.94]}, "by_charge": {"+2": {"nearest_atoms_Å": {"N": [2.0, 2.02, 2.2, 2.22]}, "guest_off_its_site_Å": 0.07, "largest_move_of_a_host_atom_Å": 0.27, "the_cell's_moment_μB": 2, "moment_on_the_guest_μB": 0.36, "highest_filled_orbital": {"eV": -0.27, "percent_on_the_guest": 0}, "lowest_empty_orbital": {"eV": 1.93, "percent_on_the_guest": 30}}, "+1": {"nearest_atoms_Å": {"N": [2.13, 2.16, 2.17, 2.18]}, "guest_off_its_site_Å": 0.06, "largest_move_of_a_host_atom_Å": 0.27, "the_cell's_moment_μB": 3, "moment_on_the_guest_μB": 0.72, "highest_filled_orbital": {"eV": -0.05, "percent_on_the_guest": 14}, "lowest_empty_orbital": {"eV": 2.56, "percent_on_the_guest": 24}}, "0": {"nearest_atoms_Å": {"N": [2.08, 2.12, 2.27, 2.31]}, "guest_off_its_site_Å": 0.25, "largest_move_of_a_host_atom_Å": 0.35, "the_cell's_moment_μB": 0, "highest_filled_orbital": {"eV": 0.44, "percent_on_the_guest": 24}, "lowest_empty_orbital": {"eV": 2.96, "percent_on_the_guest": 26}}, "-1": {"nearest_atoms_Å": {"N": [2.15, 2.19, 2.22, 2.33]}, "guest_off_its_site_Å": 0.11, "largest_move_of_a_host_atom_Å": 0.37, "the_cell's_moment_μB": 1, "moment_on_the_guest_μB": 0.37, "highest_filled_orbital": {"eV": 1.0, "percent_on_the_guest": 25}, "lowest_empty_orbital": {"eV": 3.5, "percent_on_the_guest": 36}}, "-2": {"nearest_atoms_Å": {"N": [2.23, 2.29, 2.31, 2.37]}, "guest_off_its_site_Å": 0.23, "largest_move_of_a_host_atom_Å": 0.48, "the_cell's_moment_μB": 0, "highest_filled_orbital": {"eV": 1.47, "percent_on_the_guest": 28}, "lowest_empty_orbital": {"eV": 6.17, "percent_on_the_guest": 5}}}}}, "structure": {"host": {"relaxed_in": "r²SCAN", "relaxed_by": "our DFT code", "cell": {"a": 10.17, "b": 6.315, "c": 7.464, "beta": 132.77}, "sites": [["In", "2a", 0, 0, 0], ["Al", "2a", 0.0872, 0, 0.6678], ["Al", "2a", 0.5008, 0, 0.0076], ["Al", "2a", 0.5767, 0, 0.6676], ["Al", "4b", 0.2497, 0.2528, 0.5039], ["Al", "4b", 0.3373, 0.2498, 0.1753], ["N", "2a", 0.2086, 0, 0.0022], ["N", "2a", 0.277, 0, 0.6695], ["N", "2a", 0.6919, 0, 0.0059], ["N", "2a", 0.7506, 0, 0.6437], ["N", "4b", 0.0273, 0.2674, 0.1858], ["N", "4b", 0.439, 0.2528, 0.5054]], "starting_structure": "an ordered model of a disordered alloy, made by putting other elements into a structure from the Materials Project or the Crystallography Open Database and relaxing it with the learned potential PET-OMat"}, "defect_in_r²SCAN": {"supercell_vectors_Å": [[-5.07, 6.315, 5.478], [5.07, 6.315, -5.478], [-5.1, 6.315, -5.481]], "the_16_nearest_atoms_from_the_guest_by_charge_Å": {"+2": [["N", 2.02, -0.21, 0.12], ["N", -0.42, -1.77, -1.01], ["N", -0.71, 1.74, -0.99], ["N", -0.67, 0.01, 2.06], ["In", -2.56, -1.62, -0.93], ["In", 2.59, 1.57, -0.94], ["N", -3.16, 0.08, 0.1], ["Al", 0.03, 3.2, 0.07], ["Al", -2.6, -0.01, 1.87], ["Al", -2.66, 1.58, -0.9], ["Al", 2.57, -1.7, -0.93], ["Al", 2.58, -0.05, 1.93], ["Al", -0.05, 1.57, -2.81], ["Al", 0.09, 1.62, 2.79], ["Al", -0.03, -1.66, 2.8], ["Al", 0.05, -3.26, 0.08]], "+1, not settled": [["N", 2.12, -0.22, 0.05], ["N", -0.7, 1.72, -1.05], ["N", -0.69, -0.06, 2.04], ["N", -0.45, -1.84, -1.06], ["Al", 0.03, 3.14, 0.02], ["Al", 0.09, 1.54, 2.74], ["N", -3.17, 0.03, 0.05], ["In", 2.6, 1.53, -0.99], ["Al", -2.6, -0.07, 1.83], ["Al", 2.59, -0.1, 1.85], ["Al", -2.64, 1.53, -0.95], ["In", -2.55, -1.67, -0.97], ["Al", -0.02, -1.71, 2.74], ["Al", -0.04, 1.52, -2.86], ["Al", 2.58, -1.72, -0.96], ["Al", 0.04, -3.3, 0.02]], "0, not settled": [["N", 2.06, -0.32, 0.16], ["N", -0.45, -1.81, -1.09], ["N", -0.85, 1.74, -1.03], ["N", -0.73, 0.01, 2.1], ["In", 2.46, 1.46, -0.91], ["Al", -0.08, 3.12, 0.03], ["In", -2.55, -1.61, -0.93], ["Al", 2.53, -0.1, 1.92], ["Al", -0.15, 1.54, -2.78], ["Al", 0.02, 1.56, 2.78], ["Al", 2.52, -1.74, -0.93], ["Al", -0.1, -1.64, 2.76], ["Al", -2.62, -0.02, 1.86], ["Al", -2.7, 1.55, -0.91], ["Al", -0.01, -3.25, 0.03], ["N", -3.25, 0.05, 0.1]], "-1": [["N", 2.13, -0.36, 0.15], ["N", -0.85, 1.74, -1.05], ["N", -0.48, -1.95, -1.03], ["N", -0.79, -0.11, 2.18], ["In", 2.46, 1.41, -0.89], ["Al", -0.08, 3.04, 0.05], ["Al", -0.15, 1.47, -2.75], ["Al", -0.01, 1.44, 2.79], ["Al", 2.52, -0.18, 1.92], ["In", -2.55, -1.69, -0.89], ["Al", -2.69, 1.47, -0.88], ["Al", 2.51, -1.8, -0.89], ["Al", -2.63, -0.12, 1.89], ["N", -3.27, -0.02, 0.13], ["Al", -0.01, -1.74, -2.78], ["Al", -0.12, -1.72, 2.8]], "-2": [["N", -0.95, 1.64, -1.17], ["N", 2.24, -0.44, 0.04], ["N", -0.93, -0.25, 2.12], ["N", -0.6, -2.05, -1.11], ["In", 2.35, 1.31, -1.0], ["Al", -0.16, 2.89, -0.04], ["Al", -0.1, 1.3, 2.66], ["Al", 2.44, -0.29, 1.81], ["Al", -0.24, 1.35, -2.85], ["Al", 2.42, -1.9, -0.98], ["Al", -2.78, 1.34, -0.97], ["Al", -0.22, -1.84, 2.69], ["Al", -2.74, -0.24, 1.79], ["In", -2.63, -1.78, -0.97], ["Al", -0.11, -1.86, -2.84], ["N", -3.41, -0.14, 0.04]]}}}, "notes": {"on all the methods": ["Charges from +2 to −2 were calculated, in a supercell of 64 atoms whose images lie 9.8 Å apart. There, at one mean-value k-point, away from Γ, VASP relaxed 132 defect structures with PBEsol, and then, with r²SCAN, the best at each charge that the defect held. A relaxation stops, often at its first step in the second functional, once it is predicted to gain under 4 meV more in the first or 8 meV in the second (16 after its first step), and that gain is counted. One that runs out of steps may have up to 50 meV left. The size correction (after Kumagai and Oba) uses a static permittivity of 8.3 to 9.5 by axis. Of the structures in PBEsol, 28 began from random distortions on the reported site, at charges of +2, +1, 0, −1 and −2. Where PBEsol left other forms near the best there, the lowest few were relaxed in r²SCAN too. That stage found no clearly lower state that is counted. Since the first supercell's size can decide between close structures, four more of them, at charges of 0, −1 and −2, were relaxed in r²SCAN in a larger one too. No clearly lower state came of that. Each of three sites of Al had its own search through the charges. The numbers here are for the site Al5, on which the defect costs least in r²SCAN, to within 0.1 eV, in mid-gap. Of the five sites that Al has, only three were calculated.", "The levels on the other sites are only for information, and are from r²SCAN's energies in the first supercell, counted from HSE06's valence-band top. On Al1 it costs 0.07 eV less in mid-gap, and has (+1/0) at 1.08 eV; (0/−1) at 1.89 eV; (−1/−2) at 2.65 eV. On Al4 it costs 0.41 eV more in mid-gap, and has (+2/+1) at 0.30 eV; (+1/0) at 1.16 eV; (0/−1) at 2.10 eV; (−1/−2) at 2.85 eV.", "An electron that might trap itself beside it wasn't sought.", "Only the nearest neighbours are listed, so longer bonds may be left out.", "An element's sites are numbered in the order in which the structure lists them.", "Every value leaves out spin–orbit coupling, which in r²SCAN hardly changes the host's gap. It is strong in the 5d shell of Au, so any level or spin that involves that shell is less sure.", "The host was relaxed with its symmetry kept. On a coarser k-mesh that both codes took, VASP's gap with the supercell's PAW files differs from our DFT code's in HSE06 by −0.011 eV (−0.2%), and in DD-RSH-CAM by −0.041 eV (−0.8%). The conduction-band bottom is set by our DFT code's gap, so depths below it from VASP's cells would change by as much against VASP's own.", "DD-RSH-CAM's share of exact exchange comes from the electronic permittivity in r²SCAN, and wasn't made self-consistent. Fitted to the screening in the random-phase approximation on r²SCAN's bands, its inverse range is 1.43 Å⁻¹.", "The search can still miss a lower structure. In 91 settled defects of a random sample, twelve further random starting structures at each charge that they held lowered the least energy at some Fermi level by over 0.1 eV in 11, in r²SCAN's first supercell. The median of those falls was 0.4 eV (17% of the gap), and the largest 1.9 eV. Counting unstable charges too, 27 of 424 states fell by over 0.1 eV. This record's values include no such further random structures.", "To scale any error here, 0.1 eV is 2.2% of this crystal's gap in HSE06. The tests and other runs of ours that the methods' notes cite mostly used earlier builds of the programs."], "on r²SCAN": ["Aligned by the mean electrostatic potential, HSE06's valence-band top lies 0.63 eV below r²SCAN's, and its conduction-band bottom 0.09 eV above r²SCAN's, whose gap is 3.81 eV with the supercell's settings. Unless it is said below, a deep level stays put while those edges move, so its depth changes by that edge's shift.", "With r²SCAN, VASP also relaxed the states that are stable or nearly so in a larger supercell, of 128 atoms whose images lie 12.0 Å apart, and corrected them likewise. That changed their energies by −0.01 eV at +2, +0.02 eV at +1, +0.03 eV at 0, +0.05 eV at −1 and +0.12 eV at −2. The results include those changes, while the structures and the relaxation that follows a capture are the first cell's. Any other charge takes the change of the nearest one that was repeated. Counting from the valence-band top, the first cell alone gave (+2/+1) at 0.24 eV; (+1/0) at 1.10 eV; (0/−1) at 1.86 eV; (−1/−2) at 2.81 eV.", "At a charge of 0, it has 4 N at 2.09 to 2.23 Å, where Al had 4 N at 1.88 to 1.93 Å. At a charge of −1, with one unpaired electron and 79% of the atoms' spin on one Au and two N, it has 4 N at 2.17 to 2.32 Å, where Al had 4 N at 1.88 to 1.93 Å. At a charge of +1, with three unpaired electrons and 86% of the atoms' spin on one Au and four N, it has 4 N at 2.13 to 2.17 Å, where Al had 4 N at 1.88 to 1.93 Å. At a charge of +2, with two unpaired electrons and 66% of the atoms' spin on one Au and two N, it has 4 N at 2.04 to 2.16 Å, where Al had 4 N at 1.88 to 1.93 Å. At a charge of −2, it has 4 N at 2.23 to 2.41 Å, where Al had 4 N at 1.88 to 1.93 Å, and lies 0.3 Å off the site.", "By these energies the crystal can't form from N₂ at 1000 K and 1 bar (−1.03 eV for N), so, of the growths that its competing phases allow, the one that needs the least of that gas is taken, whether or not it is the best. These energies put the crystal 45 meV per atom above its competing phases of other formulas, so it is taken as level with them, which narrows the chemical potentials' range or fixes them.", "At a charge of 0 the defect can capture an electron from the conduction-band bottom, which frees 2.64 eV. The atoms then move, by 1.5 amu^½ Å in mass-weighted distance, and give 0.51 eV to phonons, so the emission peaks at 2.14 eV. Of that relaxation, 0.22 eV is the correction for the cell's size, mostly for the ions' polarisation beyond it. The motion and its forces are only those within the cell. By the forces that set off that motion, the phonons' mean energy is 73 meV, and so the Huang–Rhys factor is 6.9. That makes the band 0.45 eV wide at half its height in the cold, and 0.48 eV at 300 K. The two states' parabolas cross 2.3 eV up, which is the classical barrier to capture without light. Any error in HSE06's gap passes into these energies. Stiff modes rule the phonons' mean energy, so the Huang–Rhys factor is a lower bound. This isn't the light of a transition within Au's own d or f shells, which wasn't calculated. In our tests of an earlier version of this method in GaN, emission peaks were 0.15 to 0.9 eV too low, or 4 to 26% of its gap.", "Where Au has a partly filled d or f shell, its levels are less sure, since r²SCAN misplaces such a shell. The spin isn't settled, since in the first supercell, with one unpaired electron the charge of +1 lies only about 0.01 eV higher than with three; and with two unpaired electrons the charge of 0 lies only about 0.03 eV higher than with none. That near the valence-band top, and at so high a charge, (+2/+1) may not lie in the gap at all, given the error of the correction for the cell's size. No sure result came of the search for a distortion that traps a hole at a charge of 0, so a lower state at a charge of +1 may have been missed.", "These further numbers aren't settled. At a charge of +1 the search for a trapped hole found one that is bound by 0.98 eV, but its level reached the gap's other edge, where this method can't follow it. The distortion that traps the hole costs 0.35 eV, so that its light would peak at 3.20 eV.", "The level (+2/+1) lies inside r²SCAN's own valence band, and would leave the gap if it moved with that edge to HSE06's. HSE06 often makes so wide a gap too narrow, by a few tenths of an eV or, in the widest, by over 2 eV, so levels may lie further from one edge or both than is given, and one just inside the true gap may be missed. The edges' error also passes into the formation energies of charged states, and of those with a shallow or localised carrier.", "The chemical potentials rest on energies at 0 K in r²SCAN, by our DFT code, of the elements, the host and any competing phases, each relaxed within its symmetry and searched for lower magnetic states in small cells. Those phases were picked from lists of known and predicted crystals by earlier calculations and learned potentials' estimates, so one may have been missed. Unmeasured cells that seem to be only the host with a little of the guest weren't counted."], "on HSE06": ["Our DFT code then relaxed the perfect cell and seven of the defect's structures in HSE06, on the same lattice. The perfect cell's atoms moved by up to 0.01 Å, which gained 0.01 eV, and the defect's structures were given the same moves beforehand. The valence-band top and the gap of 4.54 eV are HSE06's by our DFT code for the crystal's own cell, whose atoms were relaxed likewise, but on a k-mesh and with its symmetry kept. That widened the gap by 0.01 eV.", "At each structure's end our DFT code searched for a lower electronic state, with the net spin free. The atoms were held in that search, so it can miss a state that is lower only once they have moved. At a charge of 0 the state that counts is that search's, with opposed moments and no net spin, and lies 0.07 eV below the state with no net spin from which the search began, which is part of its gain on relaxing.", "With r²SCAN, VASP also relaxed the states that are stable or nearly so in a larger supercell, of 128 atoms whose images lie 12.0 Å apart, and corrected them likewise. That changed their energies by −0.01 eV at +2, +0.02 eV at +1, +0.03 eV at 0, +0.05 eV at −1 and +0.12 eV at −2. HSE06 wasn't run in that cell, and its energies at those charges are given the same changes. Any other charge takes the change of the nearest one that was repeated.", "As the Fermi level rises through the gap, the defect's charge goes from +1 to 0, then −1, then −2. (+1/0) lies 0.91 eV above the valence-band top and 3.63 eV below the conduction-band bottom. (0/−1) lies 1.71 eV above the valence-band top and 2.83 eV below the conduction-band bottom. (−1/−2) lies 2.68 eV above the valence-band top and 1.86 eV below the conduction-band bottom.", "Counting from the valence-band top, the study from r²SCAN's energies, in HSE06's gap of 4.53 eV on r²SCAN's structure, has (+2/+1) at 0.27 eV; (+1/0) at 1.11 eV; (0/−1) at 1.89 eV; (−1/−2) at 2.88 eV.", "At a charge of 0, it has 4 N at 2.08 to 2.25 Å, where Al had 4 N at 1.89 to 1.93 Å. At a charge of +1, with one unpaired electron and 54% of the atoms' spin on one N, it has 4 N at 2.03 to 2.45 Å, where Al had 4 N at 1.89 to 1.93 Å, and lies 0.3 Å off the site. At a charge of −1, with one unpaired electron and 75% of the atoms' spin on one Au and two N, it has 4 N at 2.14 to 2.31 Å, where Al had 4 N at 1.89 to 1.93 Å. At a charge of −2, it has 4 N at 2.21 to 2.37 Å, where Al had 4 N at 1.89 to 1.93 Å, and lies 0.3 Å off the site.", "The defect's own relaxation in HSE06 gained 0.04 eV at +2, 0.13 eV at +1, 0.10 eV at 0, 0.03 eV at −1 and 0.02 eV at −2.", "At a charge of −2 the defect can capture a hole from the valence-band top, which frees 2.68 eV. The atoms then move, by 2.5 amu^½ Å in mass-weighted distance, and give 0.57 eV to phonons, so the emission peaks at 2.11 eV. Of that relaxation, 0.20 eV is the correction for the cell's size, mostly for the ions' polarisation beyond it. The motion and its forces are only those within the cell. By the forces that set off that motion, the phonons' mean energy is 60 meV, and so the Huang–Rhys factor is 9.4. That makes the band 0.44 eV wide at half its height in the cold, and 0.48 eV at 300 K. The two states' parabolas cross 2.0 eV up, which is the classical barrier to capture without light. Any error in HSE06's gap passes into these energies. Stiff modes rule the phonons' mean energy, so the Huang–Rhys factor is a lower bound. This isn't the light of a transition within Au's own d or f shells, which wasn't calculated. This hybrid's light, as it's calculated here, wasn't checked against measurement.", "Where Au has a partly filled d or f shell, its levels are less sure, since its starting structures and spins come from semilocal functionals, and a hybrid too can misplace such a shell. No sure result came of the search for a distortion that traps a hole at a charge of 0, so a lower state at a charge of +1 may have been missed.", "HSE06 often makes so wide a gap too narrow, by a few tenths of an eV or, in the widest, by over 2 eV, so levels may lie further from one edge or both than is given, and one just inside the true gap may be missed.", "The search can miss holes that are trapped on separate anions, and the hybrid was given a further start for them only where its notes say so, on one choice of atoms. So a state with several holes may lie lower than any here, by some tenths of an eV or more, which would move or add levels on the valence band's side."], "on DD-RSH-CAM": ["Our DFT code then relaxed the perfect cell and eight of the defect's structures in DD-RSH-CAM, on the same lattice. The perfect cell's atoms moved by up to 0.01 Å, which gained 0.01 eV, and the defect's structures were given the same moves beforehand. The valence-band top and the gap of 5.22 eV are DD-RSH-CAM's by our DFT code for the crystal's own cell, whose atoms were relaxed likewise, but on a k-mesh and with its symmetry kept. That widened the gap by 0.01 eV. DD-RSH-CAM's share of exact exchange falls from 100% at short range to 22% at long range, which is the inverse of the crystal's electronic permittivity, and is half way between at 0.3 Å.", "At each structure's end our DFT code searched for a lower electronic state, with the net spin free. The atoms were held in that search, so it can miss a state that is lower only once they have moved. At a charge of 0 the state that counts is that search's, with opposed moments and no net spin, and lies 0.21 eV below the state with no net spin from which the search began, which is part of its gain on relaxing.", "At a charge of +1 the defect was also relaxed from the structure and spin that it has in HSE06, which gave no clearly lower state that it holds tightly.", "With r²SCAN, VASP also relaxed the states that are stable or nearly so in a larger supercell, of 128 atoms whose images lie 12.0 Å apart, and corrected them likewise. That changed their energies by −0.01 eV at +2, +0.02 eV at +1, +0.03 eV at 0, +0.05 eV at −1 and +0.12 eV at −2. DD-RSH-CAM wasn't run in that cell, and its energies at those charges are given the same changes. Any other charge takes the change of the nearest one that was repeated.", "As the Fermi level rises through the gap, the defect's charge goes from +2 to +1, then 0, then −1, then −2. (+2/+1) lies 0.24 eV above the valence-band top and 4.98 eV below the conduction-band bottom. (+1/0) lies 1.44 eV above the valence-band top and 3.78 eV below the conduction-band bottom. (0/−1) lies 2.16 eV above the valence-band top and 3.06 eV below the conduction-band bottom. (−1/−2) lies 3.14 eV above the valence-band top and 2.08 eV below the conduction-band bottom.", "Counting from the valence-band top, the study from r²SCAN's energies, in HSE06's gap of 4.5 eV, has (+2/+1) at 0.27 eV; (+1/0) at 1.11 eV; (0/−1) at 1.89 eV; (−1/−2) at 2.88 eV. That puts (+2/+1) 4.26 eV, (+1/0) 3.42 eV, (0/−1) 2.64 eV and (−1/−2) 1.65 eV below HSE06's conduction-band bottom.", "At a charge of 0, it has 4 N at 2.08 to 2.31 Å, where Al had 4 N at 1.88 to 1.94 Å. At a charge of +1, with three unpaired electrons and 82% of the atoms' spin on one Au and four N, it has 4 N at 2.13 to 2.18 Å, where Al had 4 N at 1.88 to 1.94 Å. At a charge of −1, with one unpaired electron and 80% of the atoms' spin on one Au and two N, it has 4 N at 2.15 to 2.33 Å, where Al had 4 N at 1.88 to 1.94 Å. At a charge of +2, with two unpaired electrons and 78% of the atoms' spin on three N and one Au, it has 4 N at 2.00 to 2.22 Å, where Al had 4 N at 1.88 to 1.94 Å. At a charge of −2, it has 4 N at 2.23 to 2.37 Å, where Al had 4 N at 1.88 to 1.94 Å.", "The defect's own relaxation in DD-RSH-CAM gained 0.07 eV at +2, 0.01 eV at +1, 0.24 eV at 0, 0.03 eV at −1 and 0.02 eV at −2.", "At a charge of 0 the defect can capture an electron from the conduction-band bottom, which frees 3.06 eV. The atoms then move, by 2.1 amu^½ Å in mass-weighted distance, and give 0.51 eV to phonons, so the emission peaks at 2.55 eV. Of that relaxation, 0.23 eV is the correction for the cell's size, mostly for the ions' polarisation beyond it. The motion and its forces are only those within the cell. By the forces that set off that motion, the phonons' mean energy is 71 meV, and so the Huang–Rhys factor is 7.1. That makes the band 0.45 eV wide at half its height in the cold, and 0.48 eV at 300 K. The two states' parabolas cross 3.2 eV up, which is the classical barrier to capture without light. Any error in DD-RSH-CAM's gap passes into these energies. Stiff modes rule the phonons' mean energy, so the Huang–Rhys factor is a lower bound. This isn't the light of a transition within Au's own d or f shells, which wasn't calculated. This hybrid's light, as it's calculated here, wasn't checked against measurement.", "Where Au has a partly filled d or f shell, its levels are less sure, since its starting structures and spins come from semilocal functionals, and a hybrid too can misplace such a shell. That near the valence-band top, and at so high a charge, (+2/+1) may not lie in the gap at all, given the error of the correction for the cell's size. No sure result came of the search for a distortion that traps a hole at a charge of 0, so a lower state at a charge of +1 may have been missed.", "The search can miss holes that are trapped on separate anions, and the hybrid was given a further start for them only where its notes say so, on one choice of atoms. So a state with several holes may lie lower than any here, by some tenths of an eV or more, which would move or add levels on the valence band's side."]}, "run_times": ["HSE06 single point, with a search for lower states, in our DFT code, 2 runs (64 atoms): 89 to 269 s each on 8 vCPUs (AMD EPYC, Intel Xeon).", "HSE06 relaxation, with a search for lower states, in our DFT code, 8 runs (64 atoms): 68 to 802 s each on 8 vCPUs (AMD EPYC, Intel Xeon).", "HSE06 band edges of the host in our DFT code (16 atoms): 20 s on 16 vCPUs (AMD EPYC).", "HSE06 relaxation of the host's own cell in our DFT code (16 atoms): 82 s on 8 vCPUs (Intel Xeon).", "HSE06 band edges of the host in our DFT code (16 atoms): 69 s on 8 vCPUs (Intel Xeon).", "DD-RSH-CAM single point, with a search for lower states, in our DFT code, 2 runs (64 atoms): 201 to 592 s each on 8 vCPUs (AMD EPYC, Intel Xeon).", "DD-RSH-CAM relaxation, with a search for lower states, in our DFT code, 9 runs (64 atoms): 85 to 1,346 s each on 8 vCPUs (AMD EPYC, Intel Xeon).", "DD-RSH-CAM band edges of the host in our DFT code (16 atoms): 29 s on 16 vCPUs (AMD EPYC).", "DD-RSH-CAM relaxation of the host's own cell in our DFT code (16 atoms): 123 s on 8 vCPUs (Intel Xeon).", "DD-RSH-CAM band edges of the host in our DFT code (16 atoms): 55 s on 8 vCPUs (Intel Xeon).", "HSE06 single point of a reference in our DFT code, 2 runs (1 atoms): 12 to 36 s each on 8 vCPUs (AMD EPYC).", "r²SCAN single point, with a search for lower states, in our DFT code, 6 runs (64 atoms): 17 to 225 s each on 8 vCPUs (AMD EPYC, Intel Xeon).", "r²SCAN single point of a reference in our DFT code, 2 runs (1 atoms): 3 to 6 s each on 8 vCPUs (AMD EPYC, Intel Xeon).", "G₀W₀ of the host in our DFT code (16 atoms): 14 s on 16 vCPUs (AMD EPYC).", "G₀W₀ of a doped supercell in our DFT code, 2 runs (64 atoms): 28 to 106 s each on 16 vCPUs (AMD EPYC, Intel Xeon)."]}